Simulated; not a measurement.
{"fragment": "Al(Me-amd)(CH3)2", "formula": "AlC6H15N2", "abbreviations": {"Me-amd": "N,N'-dimethylacetamidinate, C4H9N2"}, "face": "Rh(111)", "about": "Part of a network of reactions for the thermal atomic layer deposition of Rh on itself. The slab was cut from the crystal at rev-vdW-DF2's lattice (a = 3.811 Å), and is 6.6 Å thick, with its lowest 50% of atoms held. In rev-vdW-DF2's tests of this slab with Cl, CO and an adatom, a finer k-mesh than the energies' moved an energy of adsorption by up to 0.01 eV (0.6%), a wider cell (where the site was the same) by 0.04 eV (2.1%), and more held layers by 0.06 eV (3.0%), where the percentages are of those energies' mean size. The clean slab has no moment in rev-vdW-DF2, but r²SCAN+rVV10 has a magnetic state that is 3 meV an atom lower, which isn't used.", "method": "Plane-wave PAW DFT. rev-vdW-DF2 made the structures and vibrations, from starts that learned potentials proposed, and r²SCAN+rVV10, optB88-vdW and RPBE are single points on those structures. optB88-vdW is close kin to rev-vdW-DF2, so their agreement shows little, and RPBE has no dispersion, so it binds large fragments too weakly. A star marks what is adsorbed. Each fragment is alone in its cell on a clean face, where a film that grows is crowded and rough. Energies are electronic, with no zero-point energy unless they say so. The slab is Rh64, with its lowest 32 atoms held, in a cell of 1.01 nm² by 25 Å, with a dipole correction. Its k-mesh is 2×2 shifted for structures and 3×3 shifted for energies, which are extrapolated from a Gaussian smearing of 0.2 eV. Each energy had a search for lower electronic states. rev-vdW-DF2's also tested for a magnet, and the other methods have spin only where it found one. Free molecules and solids were relaxed in rev-vdW-DF2 too, in cells and meshes of their own, and each method has one cutoff for them and the slab. Atoms count as bonded within 1.22 times the sum of their covalent radii plus 0.1 Å, and hollows of different stacking aren't told apart. Wavenumbers are with the slab held still, so by the reduced mass the stretch of a bond to one of its atoms is too low, by up to about half where that atom is much the lighter.", "search": "The learned potential PET-MAD relaxed 112 starts, which were made by docking it at random sites. It then tried 96 changes to the lowest. Another learned potential relaxed 144 more starts. DFT relaxed 5 of the proposed structures.", "known_errors": ["Against 9 binding energies of H, O and small molecules on Ru, Rh and Ir, derived from measurements, the mean absolute error was 0.33 eV (29% of the mean size) in rev-vdW-DF2, 0.49 (43%) in r²SCAN+rVV10, 0.33 (29%) in optB88-vdW and 0.29 (25%) in RPBE. In rev-vdW-DF2, all of them were too strong. RPBE's error is mostly that of NH₃ and two alkanes, which it binds too weakly or not at all. In rev-vdW-DF2, 7 differences between them of over 0.2 eV (0.61 on average) were 25% off, and 100% had the right sign. So rev-vdW-DF2 missed our pass mark (0.2 eV and 25%, with differences under 50% off and 85% right in sign). Trends between faces are barely tested. No measured case had a halogen, a precursor or a large ligand, or was on Mo or a compound.", "In all 26 whole reactions that were checked against tabulated enthalpies (of metal halides, carbonyls and RuO₄), all four methods put the way from the gaseous precursor to the film too far uphill, by a mean 1.6 to 1.9 eV a molecule (47% to 57% of the mean size). Their spread doesn't show this error, and how it's shared among the steps is unknown.", "A random 75 early fragments were searched again, about three times as hard and from another seed. In rev-vdW-DF2 that found a state over 0.1 eV lower (3% of a mean formation energy) in 6 of them, by at most 0.8 eV. The larger ones among them had had about 50 to 65 starts on PET-MAD, where later ones have 112."], "first_starts_that_became_something_else_on_PET-MAD": {"Al(Me-amd)(CH3)* + CH3*": 58, "Al(Me-amd)* + 2 CH3*": 2, "Al(CH3NC(CH2)NCH3)(CH3)* + CH3* + H*": 1}, "adsorption_energy_eV": {"reaction": "Al(Me-amd)(CH3)2(g) → Al(Me-amd)(CH3)2*", "rev-vdW-DF2": -2.5, "r²SCAN+rVV10": -3.02, "optB88-vdW": -2.49, "RPBE": -0.13, "range": "2.89 eV, 142% of their mean size (0.53 eV without RPBE)", "signs": "agree"}, "formation_energy_eV": {"reaction": "Al(solid) + 6 CH4(g) + 2 NH3(g) → Al(Me-amd)(CH3)2* + 7.5 H2(g)", "rev-vdW-DF2": 2.09, "r²SCAN+rVV10": 2.24, "optB88-vdW": 1.81, "RPBE": 5.51, "range": "3.70 eV, 127% of their mean size (0.43 eV without RPBE)", "signs": "agree"}, "desorption": {"about": "Whole, by detailed balance with an ideal gas, assuming that every collision sticks with no barrier, on 15 sites a nm². It may react sooner. The adsorbate's atoms vibrate harmonically on a rigid slab, with imaginary modes and those under 50 cm⁻¹ raised to that, which understates the entropy of what is loosely bound.", "°C": [200, 300, 400], "rev-vdW-DF2_zero_point_change_on_adsorbing_eV": 0.05, "free_energy_of_adsorption_at_10_Pa_eV": {"rev-vdW-DF2": [-0.81, -0.47, -0.13], "r²SCAN+rVV10": [-1.34, -0.99, -0.65], "optB88-vdW": [-0.8, -0.46, -0.12]}, "log10_rate_constant_per_s": {"rev-vdW-DF2": [-4.8, -0.3, 2.8], "r²SCAN+rVV10": [-10.4, -4.9, -1.1], "optB88-vdW": [-4.7, -0.2, 2.9], "range": [5.7, 4.7, 4.0]}, "unbound_at_this_structure_or_too_weakly_bound_for_a_rate_in": ["RPBE"]}, "in_rev-vdW-DF2": {"bonded": "Al to 3 Rh; C to 1 Rh; N to 1 Rh (×2)", "bonds_to_the_slab_Å": {"Al1–Rh(s)": [2.44, 2.49, 2.75], "C6–Rh(s)": [2.18], "N14–Rh(s)": [2.18], "N20–Rh(s)": [2.08]}, "own_bonds_Å": {"Al1–C2": 1.98, "Al1–C6": 2.29, "Al1–N14": 2.03, "C10–N14": 1.48, "N14–C15": 1.39, "C15–C16": 1.5, "C15–N20": 1.31, "N20–C21": 1.47}, "bader_charge_e": 0.6, "bader_charges_e": {"Al1": 2.2, "C2": -0.68, "C6": -0.39, "C10": 0.3, "N14": -1.23, "C15": 0.96, "C16": 0.02, "N20": -1.08, "C21": 0.31}, "work_function_eV": {"clean": 5.43, "with_it": 3.85}, "d_band_centre_of_the_bonded_atoms_when_clean_eV": -1.77, "largest_move_of_a_slab_atom_Å": 0.22, "wavenumbers_cm-1": "54 75 83 99 103 113 125 145 149 174 186 210 214 237 244 257 274 312 330 361 398 416 429 514 534 605 613 622 648 661 709 794 944 997 1012 1072 1085 1099 1111 1129 1163 1199 1276 1349 1360 1369 1389 1394 1395 1399 1409 1416 1418 1432 1437 1455 1526 2822 2885 2886 2892 2916 2947 2951 2952 2974 2978 2990 2992 3006 3010 3078", "poses_and_their_eV_above_it_on_the_structures_mesh": [["Al to 3 Rh; C to 1 Rh; N to 1 Rh (×2)", 0.0], ["Al to 3 Rh; C to 2 Rh; H to 1 Rh; N to 1 Rh (×2); C to 1 Rh", 0.13], ["Al to 3 Rh; C to 2 Rh; H to 1 Rh; N to 1 Rh (×2); C to 1 Rh", 0.14], ["Al to 3 Rh; C to 1 Rh (×2); N to 2 Rh; N to 1 Rh", 0.22]], "structure_Å": "Al1 0.00 0.00 2.05; C2 -1.04 -0.30 3.71; H3 -1.87 0.41 3.76; H4 -1.47 -1.31 3.71; H5 -0.43 -0.18 4.63; C6 0.53 2.21 2.31; H7 -0.41 2.66 2.66; H8 0.91 1.58 3.15; H9 1.30 3.01 2.25; C10 2.87 -0.21 2.92; H11 3.84 -0.70 2.75; H12 2.93 0.78 2.44; H13 2.70 -0.07 4.00; N14 1.77 -0.96 2.28; C15 1.51 -2.22 2.80; C16 2.18 -2.61 4.09; H17 1.80 -2.01 4.94; H18 2.03 -3.67 4.32; H19 3.26 -2.43 4.02; N20 0.67 -3.02 2.19; C21 0.14 -4.18 2.92; H22 0.83 -5.04 2.86; H23 -0.80 -4.48 2.43; H24 -0.08 -3.93 3.97; Rh(s) -1.02 -0.76 -0.02; Rh(s) 1.78 -0.77 0.11; Rh(s) 0.39 1.64 0.22; Rh(s) 0.39 -3.07 0.13"}, "doubts": ["Some of these results are doubtful; see the notes after them."], "notes_on_the_results": {"doubts": ["In DFT 1 of its 5 starts didn't stay whole, and the lowest of those became Al(Me-amd)(CH3)* + CH3*, so this minimum may be a high and short-lived one, whose energy is no guide to how strongly the face binds it."]}, "run_times": ["a search for a fragment's poses with the learned potential PET-MAD (88 atoms): 820 s on 16 vCPUs (AMD EPYC).", "relaxations with a learned potential, and not DFT (88 atoms): 27 s on one shared H100.", "rev-vdW-DF2 relaxation of a slab, 6 runs (64 to 88 atoms): 27 to 567 s each on 16 vCPUs (AMD EPYC, Intel Xeon).", "rev-vdW-DF2 single point on a slab, with a search for lower electronic states, 3 runs (64 to 88 atoms): 18 to 331 s each on 16 vCPUs (AMD EPYC).", "r²SCAN+rVV10 single point on a slab, with a search for lower electronic states, 2 runs (64 to 88 atoms): 101 to 334 s each on 16 vCPUs (AMD EPYC, Intel Xeon).", "optB88-vdW single point on a slab, with a search for lower electronic states, 2 runs (64 to 88 atoms): 40 to 60 s each on 16 vCPUs (AMD EPYC).", "RPBE single point on a slab, with a search for lower electronic states, 2 runs (64 to 88 atoms): 29 to 61 s each on 16 vCPUs (AMD EPYC).", "rev-vdW-DF2 force constants of an adsorbate by finite differences in the DFT code, 4 runs (88 atoms): 675 to 1,162 s each on 16 vCPUs (AMD EPYC, Intel Xeon)."]}